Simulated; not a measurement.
{"series": "Ions by the loss of I from CFₙI2, in the gas", "what_changes": "the number of F ligands, n", "about": "These values are gathered from the members' own records, and the series may have further members that aren't given here. A pair of members is compared in the methods that have both. The methods disagree on it if two put it in opposite orders, each by more than any stated margin, and it's otherwise too close to tell if one is within that margin. Signs are counted likewise. A percentage is null where the mean size is within the margin. Agreement between methods doesn't show that they're right.", "quantities": [{"quantity": "the threshold at 0 K of dissociative attachment, with the electron on what is lost, in eV", "methods_and_checks": ["A threshold is the least energy that an electron has to bring for the parts at rest, with no barrier or resonance calculated, and a negative one means that the step gives out energy. Single points in PySCF, in a triple-zeta basis with diffuse functions (quadruple zeta for CCSD(T)), on ωB97X-D3(BJ) structures, with a shared spin–orbit shift and, unless the value is vertical, zero-point energy. A member may never have been made. Each ion has the lowest form that any start reached. Other isomers weren't searched for, and may lie lower. Thresholds of attachment aren't checked against measurements."], "members": [{"member": "e⁻ + CI2 → CI + I⁻", "ωB97M-V": -0.93, "PBE0-D3(BJ)": -0.81, "r²SCAN-D4": -0.86, "B2GP-PLYP-D3(BJ)": -0.83, "CCSD(T)": -0.9}, {"member": "e⁻ + CFI2 → CFI + I⁻", "ωB97M-V": -1.59, "PBE0-D3(BJ)": -1.29, "r²SCAN-D4": -1.37, "B2GP-PLYP-D3(BJ)": -1.39, "CCSD(T)": -1.59}, {"member": "e⁻ + CF2I2 → CF2I + I⁻", "ωB97M-V": -0.96, "PBE0-D3(BJ)": -1.02, "r²SCAN-D4": -1.13, "B2GP-PLYP-D3(BJ)": -0.95, "CCSD(T)": -0.96}], "agreement": {"margin": 0.05, "all methods": {"on_each_member's_sign": {"agree": 3, "disagree": 0}, "on_each_pair's_order": {"agree": 2, "disagree": 0, "too_close_to_tell": 1}}, "PBE0-D3(BJ) against ωB97M-V": {"on_each_member's_sign": {"agree": 3, "disagree": 0}, "on_each_pair's_order": {"agree": 2, "disagree": 0, "too_close_to_tell": 1}, "mean_difference": 0.12, "mean_absolute_difference_as_percent_of_the_mean_size": 13.8, "mean_absolute_difference_in_changes_between_members_as_percent_of_their_mean_size": 54.5}, "r²SCAN-D4 against ωB97M-V": {"on_each_member's_sign": {"agree": 3, "disagree": 0}, "on_each_pair's_order": {"agree": 2, "disagree": 0, "too_close_to_tell": 1}, "mean_difference": 0.04, "mean_absolute_difference_as_percent_of_the_mean_size": 13.2, "mean_absolute_difference_in_changes_between_members_as_percent_of_their_mean_size": 59.1}, "B2GP-PLYP-D3(BJ) against ωB97M-V": {"on_each_member's_sign": {"agree": 3, "disagree": 0}, "on_each_pair's_order": {"agree": 2, "disagree": 0, "too_close_to_tell": 1}, "mean_difference": 0.103, "mean_absolute_difference_as_percent_of_the_mean_size": 8.9, "mean_absolute_difference_in_changes_between_members_as_percent_of_their_mean_size": 28.8}, "CCSD(T) against ωB97M-V": {"on_each_member's_sign": {"agree": 3, "disagree": 0}, "on_each_pair's_order": {"agree": 2, "disagree": 0, "too_close_to_tell": 1}, "mean_difference": 0.01, "mean_absolute_difference_as_percent_of_the_mean_size": 0.9, "mean_absolute_difference_in_changes_between_members_as_percent_of_their_mean_size": 4.5}}}, {"quantity": "the threshold at 0 K of dissociative ionisation, in eV", "methods_and_checks": ["A threshold is the least energy that an electron has to bring for the parts at rest, with no barrier or resonance calculated, and a negative one means that the step gives out energy. Single points in PySCF, in a triple-zeta basis with diffuse functions (quadruple zeta for CCSD(T)), on ωB97X-D3(BJ) structures, with a shared spin–orbit shift and, unless the value is vertical, zero-point energy. A member may never have been made. Each ion has the lowest form that any start reached. Other isomers weren't searched for, and may lie lower. The check that follows covers only the members that are marked as within it. On 16 measured thresholds of dissociative ionisation (of halomethanes, three hydrides and three carbonyls), ωB97M-V is off by a mean of 0.25 eV (2.1%), which passes the limit of 3% that was set beforehand, as do its trends."], "members": [{"member": "e⁻ + CI2 → CI⁺ + I + 2 e⁻", "note": "It's within the check.", "ωB97M-V": 10.54, "PBE0-D3(BJ)": 10.88, "r²SCAN-D4": 10.86, "B2GP-PLYP-D3(BJ)": 10.55, "CCSD(T)": 10.42}, {"member": "e⁻ + CFI2 → CFI⁺ + I + 2 e⁻", "ωB97M-V": 10.66, "PBE0-D3(BJ)": 10.83, "r²SCAN-D4": 10.75, "B2GP-PLYP-D3(BJ)": 10.7, "CCSD(T)": 10.66}, {"member": "e⁻ + CF2I2 → CF2I⁺ + I + 2 e⁻", "note": "It's within the check.", "ωB97M-V": 9.99, "PBE0-D3(BJ)": 10.09, "r²SCAN-D4": 10.04, "B2GP-PLYP-D3(BJ)": 10.04, "CCSD(T)": 10.05}], "agreement": {"margin": 0.05, "all methods": {"on_each_member's_sign": {"agree": 3, "disagree": 0}, "on_each_pair's_order": {"agree": 2, "disagree": 1}}, "PBE0-D3(BJ) against ωB97M-V": {"on_each_member's_sign": {"agree": 3, "disagree": 0}, "on_each_pair's_order": {"agree": 2, "disagree": 0, "too_close_to_tell": 1}, "mean_difference": 0.203, "mean_absolute_difference_as_percent_of_the_mean_size": 2.0, "mean_absolute_difference_in_changes_between_members_as_percent_of_their_mean_size": 35.8}, "r²SCAN-D4 against ωB97M-V": {"on_each_member's_sign": {"agree": 3, "disagree": 0}, "on_each_pair's_order": {"agree": 2, "disagree": 1}, "mean_difference": 0.153, "mean_absolute_difference_as_percent_of_the_mean_size": 1.5, "mean_absolute_difference_in_changes_between_members_as_percent_of_their_mean_size": 40.3}, "B2GP-PLYP-D3(BJ) against ωB97M-V": {"on_each_member's_sign": {"agree": 3, "disagree": 0}, "on_each_pair's_order": {"agree": 3, "disagree": 0}, "mean_difference": 0.0333, "mean_absolute_difference_as_percent_of_the_mean_size": 0.3, "mean_absolute_difference_in_changes_between_members_as_percent_of_their_mean_size": 6.0}, "CCSD(T) against ωB97M-V": {"on_each_member's_sign": {"agree": 3, "disagree": 0}, "on_each_pair's_order": {"agree": 3, "disagree": 0}, "mean_difference": -0.02, "mean_absolute_difference_as_percent_of_the_mean_size": 0.6, "mean_absolute_difference_in_changes_between_members_as_percent_of_their_mean_size": 26.9}}}, {"quantity": "the threshold at 0 K of dissociative attachment, with the electron on what remains, in eV", "methods_and_checks": ["A threshold is the least energy that an electron has to bring for the parts at rest, with no barrier or resonance calculated, and a negative one means that the step gives out energy. Single points in PySCF, in a triple-zeta basis with diffuse functions (quadruple zeta for CCSD(T)), on ωB97X-D3(BJ) structures, with a shared spin–orbit shift and, unless the value is vertical, zero-point energy. A member may never have been made. Each ion has the lowest form that any start reached. Other isomers weren't searched for, and may lie lower. Thresholds of attachment aren't checked against measurements."], "members": [{"member": "e⁻ + CI2 → CI⁻ + I", "ωB97M-V": 0.24, "PBE0-D3(BJ)": 0.35, "r²SCAN-D4": 0.27, "B2GP-PLYP-D3(BJ)": 0.37, "CCSD(T)": 0.35}, {"member": "e⁻ + CFI2 → CFI⁻ + I", "ωB97M-V": -0.25, "PBE0-D3(BJ)": -0.01, "r²SCAN-D4": -0.12, "B2GP-PLYP-D3(BJ)": -0.11, "CCSD(T)": -0.19}, {"member": "e⁻ + CF2I2 → CF2I⁻ + I", "ωB97M-V": -0.58, "PBE0-D3(BJ)": -0.31, "r²SCAN-D4": -0.43, "B2GP-PLYP-D3(BJ)": -0.41, "CCSD(T)": -0.51}], "agreement": {"margin": 0.05, "all methods": {"on_each_member's_sign": {"agree": 2, "disagree": 0, "too_close_to_tell": 1}, "on_each_pair's_order": {"agree": 3, "disagree": 0}}, "PBE0-D3(BJ) against ωB97M-V": {"on_each_member's_sign": {"agree": 2, "disagree": 0, "too_close_to_tell": 1}, "on_each_pair's_order": {"agree": 3, "disagree": 0}, "mean_difference": 0.207, "mean_absolute_difference_as_percent_of_the_mean_size": 57.9, "mean_absolute_difference_in_changes_between_members_as_percent_of_their_mean_size": 19.5}, "r²SCAN-D4 against ωB97M-V": {"on_each_member's_sign": {"agree": 3, "disagree": 0}, "on_each_pair's_order": {"agree": 3, "disagree": 0}, "mean_difference": 0.103, "mean_absolute_difference_as_percent_of_the_mean_size": 29.0, "mean_absolute_difference_in_changes_between_members_as_percent_of_their_mean_size": 14.6}, "B2GP-PLYP-D3(BJ) against ωB97M-V": {"on_each_member's_sign": {"agree": 3, "disagree": 0}, "on_each_pair's_order": {"agree": 3, "disagree": 0}, "mean_difference": 0.147, "mean_absolute_difference_as_percent_of_the_mean_size": 41.1, "mean_absolute_difference_in_changes_between_members_as_percent_of_their_mean_size": 4.9}, "CCSD(T) against ωB97M-V": {"on_each_member's_sign": {"agree": 3, "disagree": 0}, "on_each_pair's_order": {"agree": 3, "disagree": 0}, "mean_difference": 0.08, "mean_absolute_difference_as_percent_of_the_mean_size": 22.4, "mean_absolute_difference_in_changes_between_members_as_percent_of_their_mean_size": 6.1}}}]}